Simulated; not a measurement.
{"material": "amorphous Si₈₆C₁₄ at 2.431 g/cm³", "nominal_atomic_percent": {"C": 14.0, "Si": 86.0}, "how_its_cells_were_made": "Learned potentials (NEPs) cooled 6 melts of about 100 atoms (starting temperature 2800 to 3500 K) at 6.4 to 110 K/ps, at the stated density. Of several coolings of each, the amorphous one of lowest energy was annealed by the learned potential PET-MAD. The amorphous ones were 6 from the NEP fitted to PBEsol. VASP, in r²SCAN+rVV10 without spin, then relaxed each glass's atoms at 0 K. Springs hindered gas molecules from forming while it was hot. The density is an input. So fast a quench leaves far more dangling bonds than a real film has, and the composition may really crystallise or unmix.", "cell": "Number 4 of 6. One cell's values scatter about the glass's.", "atoms_in_the_cell": {"C": 14, "Si": 86}, "structure": {"method": "A learned potential's quench, last relaxed in r²SCAN+rVV10 by our DFT code.", "cubic_cell_side_angstrom": 12.084, "positions_angstrom": {"C": [[11.05, 5.4, 10.16], [10.06, 8.99, 11.36], [4.25, 4.52, 7.76], [10.17, 3.6, 8.0], [2.92, 5.49, 9.99], [3.42, 8.26, 8.67], [7.09, 5.65, 4.73], [2.71, 2.12, 9.08], [0.64, 7.58, 10.28], [2.38, 3.07, 11.89], [2.93, 9.83, 0.51], [1.0, 4.24, 7.98], [11.67, 2.34, 10.19], [1.55, 0.1, 11.22]], "Si": [[10.56, 3.39, 6.17], [4.91, 2.19, 4.98], [5.12, 0.78, 1.11], [10.78, 2.15, 11.95], [5.81, 8.13, 0.45], [0.16, 11.2, 10.19], [11.49, 11.11, 6.32], [6.1, 8.85, 6.47], [2.66, 11.23, 4.27], [3.22, 10.14, 8.71], [5.29, 7.78, 8.65], [9.75, 10.8, 10.84], [6.36, 1.86, 8.54], [10.64, 9.27, 5.18], [11.54, 6.84, 8.98], [3.53, 11.19, 1.87], [2.13, 1.21, 7.47], [10.5, 12.03, 0.52], [0.33, 11.86, 4.23], [9.81, 9.84, 3.05], [4.96, 8.43, 4.34], [0.83, 6.05, 7.35], [12.06, 11.04, 2.0], [10.33, 5.3, 4.73], [9.38, 7.25, 8.16], [1.87, 2.56, 1.59], [10.37, 4.8, 2.46], [2.26, 4.94, 11.67], [7.4, 4.43, 6.09], [4.71, 5.54, 9.31], [10.1, 1.88, 8.91], [11.99, 9.06, 11.12], [9.81, 8.42, 1.1], [7.32, 10.94, 10.18], [2.14, 4.36, 4.95], [5.75, 4.5, 11.11], [8.6, 8.42, 6.28], [3.84, 0.34, 5.93], [5.24, 11.89, 11.05], [4.68, 5.15, 2.53], [0.18, 6.05, 11.41], [0.65, 8.12, 4.45], [1.13, 11.21, 8.01], [5.98, 9.49, 2.42], [7.11, 4.41, 3.29], [7.2, 11.8, 7.99], [3.44, 3.27, 3.29], [1.15, 9.37, 0.98], [7.17, 2.19, 4.19], [5.13, 10.88, 7.23], [8.49, 6.86, 4.56], [2.92, 6.3, 1.43], [8.39, 2.5, 0.36], [2.51, 7.36, 10.06], [0.42, 5.96, 5.08], [5.28, 6.16, 4.56], [10.74, 1.31, 3.49], [1.5, 1.88, 10.55], [5.51, 3.4, 6.94], [3.06, 10.94, 11.03], [9.54, 0.25, 7.13], [8.09, 2.02, 10.18], [8.05, 8.33, 2.68], [2.68, 4.03, 8.71], [4.31, 2.69, 11.84], [6.73, 8.67, 10.42], [11.26, 6.61, 1.35], [8.88, 7.8, 10.4], [6.27, 5.86, 0.83], [3.74, 5.58, 6.25], [7.28, 1.16, 2.03], [1.64, 0.31, 1.08], [11.59, 3.96, 9.16], [2.7, 7.56, 7.07], [9.36, 5.6, 11.03], [0.89, 3.03, 6.48], [3.55, 8.09, 0.04], [1.06, 7.48, 2.28], [8.78, 4.9, 7.95], [11.63, 2.92, 1.94], [7.78, 4.28, 9.98], [4.43, 1.63, 9.78], [9.24, 1.71, 5.28], [8.39, 4.75, 1.12], [9.18, 11.96, 2.37], [2.72, 8.97, 5.13]]}}, "density": {"method": "It's an input.", "g_per_cm3": 2.43}, "pressure": {"method": "The static pressure at that density, in r²SCAN+rVV10 by our DFT code.", "known_error": "It was within 1.5 GPa of VASP's in 19 films. It depends on the quench, and isn't a prediction of a deposited film's stress.", "gpa": -1.4}, "thermal_conductivity": {"method": "Calculated by the harmonic theory of Allen and Feldman, in r²SCAN+rVV10 without spin, by our plane-wave PAW DFT code. That relaxed the cell's atoms again at its volume, to 0.003 eV/Å, and found its force constants by perturbation theory, at 500 eV and the k-point (¼, ¼, ¼). They were interpolated to 4×4×4 wavevectors. The long-ranged forces of the Born charges are left out in this cell, where the filled and empty levels at that k-point, which may be a defect's, lie within 0.5 eV, and the levels there are smeared by 0.05 eV. A mode's diffusivity sums its couplings to the others by the heat flux, and we gave that sum's delta function a Gaussian's standard deviation of 1.2 meV, which is four spacings of the lower half of the modes. The modes have Bose–Einstein statistics, and the structure is frozen at every temperature. Anharmonicity, the long free paths of sound waves, any electrons' heat and a film's interfaces are left out.", "known_error": "It failed its check, and can read far too low. For 17 films of silicon nitride, silicon and carbon at room temperature, it gave a median 0.7 of the measured value, and 0.4 to 1.0 for eight in ten. It told them apart no better than one constant does. Hydrogenated silicon came out at a third of the measured value, and a bulk diamond-like carbon at under a tenth. Three carbon films read 0.8 to 1.5 at room temperature, and 0.4 to 0.9 at 100 K.", "cautions": ["Some of these results are doubtful; see the notes after them."], "at_300_k_w_per_m_k": 0.743, "along_x_y_and_z_at_300_k_w_per_m_k": [0.83, 0.655, 0.744], "by_temperature_w_per_m_k": {"100 K": 0.423, "150 K": 0.572, "200 K": 0.659, "250 K": 0.711, "300 K": 0.743, "400 K": 0.779, "500 K": 0.798, "600 K": 0.808}, "notes_on_the_results": {"cautions": ["In this cell, halving or doubling the Gaussian changes the value at 100 K by 16%."]}}, "run_times": ["r²SCAN+rVV10 relaxation, perturbation theory and Allen–Feldman sums in our DFT code (100 atoms): 581 s on 16 vCPUs (AMD EPYC)."]}